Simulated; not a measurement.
{"formula": "MgCrVS4", "space_group": "Imma", "property": "lattice thermal conductivity", "of": {"temperature_K": 600}, "method": {"name": "the phonons' Boltzmann equation with three-phonon, four-phonon and isotope scattering but none by spins, and wave-like tunnelling between branches, on forces from r²SCAN", "program": "The DFT code, phono3py 4.13 and FourPhonon 1.3, with our own scripts for the force constants", "known_error": "Our test against measurement left out runs that failed such a check."}, "notes": ["The crystal is taken as perfectly ordered, and any mixing of its elements on one kind of site, as in a solid solution, would usually lower the conductivity, and greatly if their masses differ widely.", "An element's sites are numbered in the order in which the structure lists them.", "Wavevectors q are in the reciprocal axes of the conventional cell.", "The remaining notes are on the crystal's structure and ground state.", "r²SCAN can choose the wrong magnetic order, or give one to a crystal that really has none."], "caution": "Some of these results are doubtful; see the notes after them.", "values": {"conductivity_W_per_m_K": null}, "structure": {"cell": {"a": 7.116, "b": 7.211, "c": 10.395}, "sites": [["Mg", "4e", 0, 0.25, 0.6254], ["Cr", "4a", 0, 0, 0], ["V", "4c", 0.25, 0.25, 0.25], ["S", "8h", 0, 0.0186, 0.2335], ["S", "8i", 0.2272, 0.25, 0.0131]], "relaxed_in": "r²SCAN", "starting_structure": "a calculated one from the Alexandria database"}, "ground_state": {"method": "r²SCAN", "program": "dft", "energy_above_hull_meV_per_atom": 31, "magnetic_order": "ferromagnetic"}, "notes_on_the_results": {"notes": ["The conductivity isn't settled, since the fitted force constants miss the cubic forces by 27.1%, where the limit is 25%. That is a failure of the fit, which in a magnet or a metal can come of the electrons changing their state as the atoms move.", "The solution itself came to 2.80 W/(m K), as a mean over directions. That and the figures below may be far off, and count as no values. The force constants were fitted to the forces in 50 randomly displaced supercells, without the long-range forces of Born charges, for which the crystal's gap in r²SCAN is too narrow.", "By direction, the solution came to 2.40 W/(m K) along a, 3.11 along b and 2.89 along c.", "The forces are those of the ferromagnetic state that was calculated, at 0 K. Its spins then have less symmetry than the crystal, so the fit averages the force constants over their domains, and misses the harmonic forces by 5.8%. Heat that the spins carry is left out, and so is their scattering of phonons. That scattering would lower the lattice's part, above all where the spins are disordered. In our test at 300 K, MnF₂, MnO and MnTe, and NiO and Fe₂O₃ with a U, came out at 0.7 to 1.4 times their measured conductivities, but Cr₂O₃ at 3.4 times.", "The heat capacity is 2.11 MJ/(m³ K). In displacements as large as classical thermal motion's, the cubic forces are 28% of the harmonic ones. The strongest bonds set that figure, which says little of a loosely held atom. Over all the modes, most of which carry little heat, the phonons' widths are on average 3.2% of their frequencies. Four-phonon collisions make 12% of the scattering of those that carry the heat.", "Half of the heat is carried by phonons below 56 cm⁻¹, and nine tenths below 176, in a spectrum that reaches 402 and whose widest gap runs from 323 to 346. Half is carried by free paths of over 21 nm, in modes that hold 0.69% of the heat capacity. Half is carried by phonons that are faster than 3.1 km/s, and half by those that live longer than 6.0 ps. These medians follow whichever modes still carry the heat, so more scattering can raise them.", "By frequency, 42% of the heat is carried below 50 cm⁻¹, and from there, in steps of 25 cm⁻¹, the shares are 24, 11, 5, 4, 3, 2, 2 and 2%, with 4% above 250. By branch, counted from the lowest at each wavevector, the first 6 carry 22, 28, 27, 3, 2 and 1%, and the other 36 together 17%.", "These are the 8 modes with the largest shares of the heat on this mesh of 630 wavevectors, each with its number of equivalent wavevectors, its frequency, speed and lifetime, and their joint share: branch 3 at q = (0, 1/7, 0), ×2, 43 cm⁻¹, 6.4 km/s, 33 ps, 5.7%; branch 3 at q = (1/9, 0, 1/5), ×4, 53 cm⁻¹, 6.2 km/s, 13 ps, 3.3%; branch 3 at q = (1/9, 0, 0), ×2, 32 cm⁻¹, 6.0 km/s, 29 ps, 3.1%; branch 3 at q = (0, 0, 1/5), ×2, 39 cm⁻¹, 6.0 km/s, 17 ps, 2.4%; branch 2 at q = (1/9, 1/7, 1/5), ×8, 38 cm⁻¹, 3.5 km/s, 16 ps, 2.3%; branch 3 at q = (1/9, 1/7, 0), ×4, 48 cm⁻¹, 5.8 km/s, 10 ps, 2.2%; branch 1 at q = (1/9, 1/7, 0), ×4, 30 cm⁻¹, 3.7 km/s, 24 ps, 2.2%; branch 3 at q = (0, 1/7, 1/5), ×4, 60 cm⁻¹, 6.2 km/s, 7.9 ps, 2.0%. The modes nearest Γ also stand for the longer waves that the mesh misses, so their shares, and those of the lowest frequencies, depend on the mesh.", "It would be 14% higher without four-phonon scattering, the same with one isotope of each element, and the same by relaxation times. Tunnelling between modes gives 14% of it, or 0.40 W/(m K), which is left out of the shares of the heat above. Our own correction for the longest sound waves, which phono3py's mesh samples poorly, gives 12% of the conductivity. In grains of 100 nm, whose walls scatter every phonon, it is 2.16 W/(m K), or 77% as much. That includes 0.40 W/(m K) of tunnelling, which was calculated again with the walls' scattering added to the modes' widths. Of the heat in those grains, tunnelling aside, half is carried below 67 cm⁻¹ and nine tenths below 209, and the lowest three branches carry 68%. With tunnelling, the conductivity within such a grain is 1.88 W/(m K) along a, 2.36 along b and 2.24 along c. Tunnelling isn't calculated again for the mean values without four-phonon scattering and with one isotope of each element, but is held at 0.40 W/(m K).", "By the fitted force constants, the lowest optical mode at Γ is 89 cm⁻¹, with 49% of its kinetic energy on V, 29% on S (22% on S1) and 14% on Mg; and the lowest mode of the waves that double the cell, at q = (1/2, 0, 1/2), is 64 cm⁻¹, moving the atoms mostly along b, with 51% of its kinetic energy on S (34% on S2 and 17% on S1), 29% on Cr and 15% on V. A mode can be low because its atoms are heavy, so these shares needn't show which atom is held most loosely.", "In its harmonic spectrum, by frozen waves, a mode at Γ or on the zone's boundary is too soft, beside the calculation's noise, to be sure of its frequency or that it's real.", "The remaining notes are on the crystal's structure and ground state.", "The crystal's relaxation began in space group Imm2 with 14 atoms in the primitive cell, and ended within 0.03 Å of the higher symmetry of space group Imma.", "A distortion to a lower symmetry strains the crystal by up to 0.5%, which is averaged out in the structure that is given.", "Calculated moments can open a gap as narrow as this crystal's in one that is really a metal, as r²SCAN's do in TaSe₂, though a real gap may also be wider."]}, "run_times": {"this_property": ["Drawing of randomly displaced supercells: 3 s on 4 vCPUs (Intel Xeon).", "r²SCAN single point, 54 runs (spin-polarised): from 1.7 min (84 atoms, 2×2×2 k-mesh) to 26 min (140 atoms, 30 k-points) on 16 vCPUs, summing to 7.9 h.", "phono3py and FourPhonon, phonon Boltzmann transport with three-phonon scattering and randomly sampled four-phonon processes, after a fit of force constants to given forces (14 atoms, 630 three-phonon q-points): 5.8 min on 16 vCPUs (AMD EPYC).", "Together these used 129 vCPU-hours."]}}